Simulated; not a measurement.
{"formula": "Nb3VSe8", "space_group": "R-3m", "property": "orbital make-up of the electronic states", "method": {"name": "r²SCAN+rVV10, with Löwdin's projections of the states", "program": "our DFT code", "known_error": "In our tests on 61 crystals, our DFT code and VASP agreed within 0.05 eV on a centre and 1 point on a share nine times in ten, but another choice of orbitals often changes a share by 10 to 60% of itself, and typically moves a centre by 0.1 eV, or by 0.3 for an early metal's d and 0.7 for a metal's p."}, "notes": ["Our DFT code projects the states on free atoms' orbitals, made orthogonal by Löwdin's method, and our own script averages over energy, so counts and shares are approximate.", "A shell's centre is the mean energy of the middle 80% of its filled states, over all its element's atoms, and its marks are the means around their 10% and 90% points. Its count includes its share of the bonds, so a formally empty shell has one too.", "Energies are from the Fermi level, and states are counted down to −17 eV. A shell may have gaps between its marks, so its centre is a mean and needn't be a level. Weight in a distant band can pull a mark far out, and the centre too.", "Densities of states are of both spins, and are converged to about 5%, except beside narrow peaks and in dips. Those at the Fermi level are averaged over about 0.1 eV, so beside a steep edge they take in its tail.", "The rest of the states lies in shells that aren't named, such as most elements' outer s, or in no orbital, as between the atoms. Most metals' empty p shells aren't projected on, so their neighbours' counts and shares take in part of that weight.", "These states are calculated without spin–orbit coupling, which would split Se 4p.", "The remaining notes are on the crystal's structure and ground state.", "Without a U, r²SCAN+rVV10 can turn an insulating sulfide or selenide with moments into a metal, as r²SCAN did GaV₄S₈ in our tests, though most such metals had no gap in HSE06 either.", "r²SCAN+rVV10 can give a metal moments that are too large, or that the real one lacks, and can choose the wrong order."], "values": {"filled_shells": {"Nb 4d": {"electrons_per_atom": 4.0, "centre_eV": null, "lower_mark_eV": null, "upper_mark_eV": -0.6}, "V 3d": {"electrons_per_atom": 3.8, "centre_eV": -1.88, "lower_mark_eV": -4.9, "upper_mark_eV": -0.2}, "Se 4p": {"electrons_per_atom": 4.3, "centre_eV": -3.25, "lower_mark_eV": -5.1, "upper_mark_eV": -1.4}}, "states_at_the_fermi_level_per_eV_per_atom": 0.31, "mean_states_per_eV_per_atom_in_ranges_from_the_fermi_level": {"−1.5 to 0 eV": 0.45, "−0.3 to 0 eV": 0.49, "0 to 0.3 eV": 0.42, "0 to 1.5 eV": 0.6}, "shares_at_the_fermi_level_percent": {"Nb 4d": 45, "Se 4p": 29, "V 3d": 22, "the rest": 3}, "states_at_the_fermi_level_per_eV_per_atom_of_its_element": {"Nb 4d": 0.57, "V 3d": 0.82, "Se 4p": 0.14}}, "structure": {"cell": {"a": 6.963, "c": 19.229}, "sites": [["Nb", "9d", 0.5, 0, 0.5], ["V", "3b", 0, 0, 0.5], ["Se", "6c", 0, 0, 0.2524], ["Se", "18h", 0.164, 0.836, 0.5837]], "relaxed_in": "r²SCAN+rVV10", "starting_structure": "a calculated one from the Alexandria database"}, "ground_state": {"method": "r²SCAN+rVV10", "program": "our DFT code", "energy_above_hull_meV_per_atom": 37, "magnetic_order": "antiferromagnetic"}, "notes_on_the_results": {"notes": ["Part of Nb 4d lies far down, among the s bands, which pull its lower mark down to −8.6 eV, and can pull its centre too, which comes out at −3.33 eV, so neither is given as a value.", "Within 1.5 eV of the Fermi level the density of states, per eV and atom and averaged over about 0.1 eV, is highest (0.92) at +1.35 eV. Within 1.5 eV of the Fermi level it is lowest (0.28) at −1.00 eV."]}, "run_times": {"this_property": ["Our DFT code, r²SCAN+rVV10 single point with density of states (24 atoms, 100 k-points, 630-point k-mesh for the density of states, spin-polarised): 3.7 min on 16 vCPUs (AMD EPYC)."]}}